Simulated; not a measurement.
{"formula": "MgCdSeS", "space_group": "P3m1", "property": "Bader charges", "method": {"name": "r²SCAN+rVV10, with Bader's analysis of the density", "program": "our DFT code", "known_error": "In our tests on over 100 crystals, our DFT code's and VASP's mean charges of an element differed by 0.01 e in the median, and by about 0.3 e at most, in perchlorates, where our DFT code's match a calculation with all the electrons."}, "notes": ["A Bader charge is not an oxidation state: in a salt it's usually smaller, and in an alloy it also counts how the atoms share the space.", "Our own script averages the atoms' charges, and gives any maximum of the density on a bond between two like atoms of a non-metal or metalloid to those atoms.", "The remaining notes are on the crystal's structure and ground state.", "The gap in r²SCAN+rVV10 is typically 20 to 30% too narrow, by our tests."], "structure": {"cell": {"a": 4.158, "c": 6.79}, "sites": [["Mg", "1a", 0, 0, 0], ["Cd", "1b", "1/3", "2/3", 0.4708], ["Se", "1a", 0, 0, 0.6208], ["S", "1b", "1/3", "2/3", 0.0972]], "relaxed_in": "r²SCAN+rVV10", "starting_structure": "a calculated one from the Open Quantum Materials Database"}, "values": {"mean_charges_e": {"Mg": 1.67, "Cd": 0.83, "Se": -1.02, "S": -1.48}, "mean_basin_volumes_Å3": {"Mg": 6.7, "Cd": 21.0, "Se": 35.5, "S": 38.5}}, "ground_state": {"method": "r²SCAN+rVV10", "program": "our DFT code", "energy_above_hull_meV_per_atom": 64, "magnetic_order": "none"}, "run_times": {"this_property": ["Our DFT code, r²SCAN+rVV10 single point with Bader charges (4 atoms, 450 k-points): 9 s on 4 vCPUs (AMD EPYC)."]}}